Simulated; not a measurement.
{"formula": "Mg6Pt2Au", "space_group": "Immm", "property": "relaxed structure and formation energy", "method": {"name": "r²SCAN", "program": "our DFT code", "known_error": "On alloys and other crystals with few anions or none in our tests, it missed measured formation enthalpies by 0.05 eV per atom and volumes by 1.5% on average. Its competing phases and elements may have used any of our builds. Put on one zero, their energies agreed within 0.13 meV per atom in nine of ten, but about one magnetic run in fifty ended in another state."}, "notes": ["A learned potential took the relaxation's first steps, and DFT finished it. No distortion of lower symmetry was looked for, except any that an order of spins or orbitals brings, so the crystal may be unstable against one.", "The values with spin–orbit coupling rest on a further run, with no atom moved. All the others leave it out. In our tests on six compounds, our DFT code and VASP differed by 0.01 eV per atom on average in the coupling's effect on the formation energy.", "The hull is built from a list of measured and predicted phases of these elements, in the same method. Most of those were relaxed by a learned potential and then loosely by DFT, which in a few left the potential's cell as it was.", "In our tests the cohesive energies of 22 transition metals missed by 0.4 eV per atom on average, and a compound carries its elements' errors in proportion.", "The states at the Fermi level are averaged over about 0.1 eV.", "A label such as Mg1 counts that element's sites, in the structure's order.", "The formation energy is relative to hcp Mg, fcc Pt and fcc Au.", "Our list of phases has no other structure of this formula, so none was compared."], "structure": {"cell": {"a": 4.444, "b": 6.292, "c": 13.328}, "sites": [["Mg", "4g", 0, 0.2401, 0], ["Mg", "8l", 0, 0.2553, 0.3294], ["Pt", "4i", 0, 0, 0.1667], ["Au", "2c", 0.5, 0.5, 0]], "relaxed_in": "r²SCAN", "before_relaxation": {"source": "a calculated one from the Alexandria database", "space_group": "Immm", "cell": {"a": 4.483, "b": 6.331, "c": 13.451}, "sites": [["Mg", "4g", 0, 0.2392, 0], ["Mg", "8l", 0, 0.2557, 0.3291], ["Pt", "4i", 0, 0, 0.1666], ["Au", "2c", 0.5, 0.5, 0]]}}, "values": {"formation_energy_eV_per_atom": -0.588, "energy_above_hull_meV_per_atom": 75, "cohesive_energy_eV_per_atom": 3.37, "band_gap_eV": 0.0, "states_at_fermi_level_per_eV_per_atom": 0.3, "unenhanced_sommerfeld_coefficient_mJ_per_K2_per_mol_of_atoms": 0.7, "density_g_per_cm3": 6.53, "volume_Å3_per_atom": 20.7, "magnetic_order": "none", "formation_energy_with_spin_orbit_eV_per_atom": -0.574, "band_gap_with_spin_orbit_eV": 0.0, "states_at_fermi_level_with_spin_orbit_per_eV_per_atom": 0.31, "dimensions_of_bonding": 3, "is_polar": false, "nearest_neighbours_Å": {"Mg–Pt": 2.69, "Mg–Au": 2.76}, "neighbours": {"Mg1": "2 Pt at 2.69 Å, 2 Au at 2.76 Å and 6 Mg (1 at 3.02, 4 at 3.18 and 1 at 3.27 Å)", "Mg2": "3 Pt at 2.70 Å, 1 Au at 2.78 Å and 6 Mg at 3.07 to 3.21 Å", "Pt": "8 Mg (2 at 2.69 and 6 at 2.70 Å) [cube]", "Au": "8 Mg (4 at 2.76 and 4 at 2.78 Å) [cube]"}, "lowest_mixture_of_other_formulas": [{"formula": "Mg2Pt", "space_group": "I4/mcm", "share_of_atoms": 0.667, "formation_energy_eV_per_atom": -0.739, "structure_is_from": "the Materials Project"}, {"formula": "Mg2Au", "space_group": "Pnma", "share_of_atoms": 0.333, "formation_energy_eV_per_atom": -0.512}], "energy_above_that_mixture_meV_per_atom": 75}, "notes_on_the_results": {"notes": ["No lower state came from starting with parallel spins."]}, "run_times": {"relaxation_and_ground_state": ["The learned potential PET-MAD, first guess at the structure, which DFT may not use (9 atoms): 8 s on 4 vCPUs (AMD EPYC).", "Our DFT code, r²SCAN single point, 5 runs (9 atoms): from 11 s (200 k-points, light settings) to 25 s (480 k-points) on 4 vCPUs (Intel Xeon), summing to 80 s.", "Our DFT code, r²SCAN relaxation, 2 runs (9 atoms, 4 steps): 6 s (480 k-points) and 7 s (192 k-points) on 16 vCPUs.", "Our DFT code, r²SCAN single point with band energies (9 atoms, 243 k-points, bands at 220 k-points): 12 s on 16 vCPUs (Intel Xeon).", "Our DFT code, r²SCAN single point with density of states (9 atoms, 135 k-points, 1,080-point k-mesh for the density of states): 15 s on 16 vCPUs (Intel Xeon).", "Our DFT code, r²SCAN+SOC single point with density of states (9 atoms, 135 k-points, 1,080-point k-mesh for the density of states): 22 s on 16 vCPUs (Intel Xeon).", "Together these used 22 vCPU-minutes."]}}